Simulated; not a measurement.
{"material": "monolayer BiOCl on Ni(100)", "family": "contacts to monolayer semiconductors", "design": {"channel": "BiOCl", "contact": "Ni", "face": "(100)"}, "system": "monolayer BiOCl on Ni(100)", "channel": "BiOCl", "contact": "Ni", "contact_structure": "fcc", "contact_face": "(100)", "method": "One unstrained sheet on a slab of the contact, relaxed in r²SCAN+rVV10 by our DFT code, with 0.1 eV of Gaussian smearing, from a structure that the learned potential PET-MAD had chosen and relaxed. The Fermi level and the electrostatic potential are from r²SCAN+rVV10 single points in our DFT code. The work of separation is from r²SCAN+rVV10 single points on the whole and its two parts, in our DFT code. The free sheet's HSE06 band edges, from our DFT code, with spin–orbit shifts from HSE06 runs with and without the coupling in our DFT code, are placed by the electrostatic potential at the sheet's innermost atoms. The values are the cells' weighted mean. The check against measurements used spin–orbit shifts from r²SCAN+rVV10 in VASP, and wasn't repeated with the shifts that are used here.", "check_against_measurements": {"summary": "Against published spectra of 18 monolayers on clean conductors (such as those of Bruix et al.), hole barriers were 0.20 eV off (root mean square, and 0.64 at worst), and the change from one channel to another 0.13 eV off, while three monolayer transistors' electron barriers (Xing et al. and Liu et al.) were 0.16 to 0.63 eV under the calculated ones. The change from one contact to another is much less sure: in those spectra it was 0.23 eV off, no better than predicting no change (0.20), and in devices, mostly of thicker flakes that were calculated as one sheet, it was 0.34 eV off against 0.42, a gain that rests on one laboratory's series, with only 5 of 14 large calculated changes measured at half their size or more. One more measured contact gave no result, as its relaxation didn't settle. A later comparison, with one spectrum each of MoSSe, WSSe, PtTe₂, phosphorene, arsenene and PbI₂ (such as that of Sakano et al.), was worse: their hole barriers were 0.38 eV off (0.73 for phosphorene), and a change of channel 0.41 eV, against 0.73 for predicting none. Beyond those, only the dichalcogenides of Mo and W, PtSe₂, InSe and GaSe were compared. The other properties, the metallic compounds and most of the other contacts weren't.", "properties": {"electron barrier": {"bar": "missed, with an error of 0.23 eV in a change of contact in spectra, against 0.20 for predicting no change, though it met the bar in devices and, over all the spectra, for a change of channel", "least_change_taken_as_resolved": "0.45 eV"}, "hole barrier": {"bar": "missed, with an error of 0.23 eV in a change of contact in spectra, against 0.20 for predicting no change, though it met the bar in devices and, over all the spectra, for a change of channel", "least_change_taken_as_resolved": "0.45 eV"}}, "failed": {"a barrier's change between two contacts, against spectra": "an error in a change of 0.23 eV, against a bar of 0.40 and 0.20 for predicting no change, though it beat that against devices"}}, "limits": "This is an ideal, clean and static contact to an undoped sheet, unlike a metal that is evaporated straight onto one. The free sheet's edges are moved rigidly, which leaves out the contact's screening of the gap and the mixing of their states. Barriers read from transistors can be far lower. Only pure Fe, Co and Ni have spin, and no charge density wave is looked for, though a contact's free top layer can relax into one. The sheet can shift one thin slab's work function by up to about 0.3 eV.", "caution": "Some of these results are doubtful; see the notes after them.", "definitions": "The electron barrier is the sheet's conduction edge less the Fermi level, and the hole barrier the Fermi level less its valence edge. The spacing is between the two facing planes of atoms. The work of separation parts the two without letting either relax.", "free_sheet": {"structure": "matlockite type", "lattice_A": [3.851, 3.851], "ionisation_energy_eV": 8.152, "electron_affinity_eV": 4.731}, "values": {"electron_barrier_eV": -0.432, "hole_barrier_eV": 3.854, "work_function_of_slab_underside_eV": 5.083, "vacuum_level_change_on_adding_sheet_eV": -0.782, "rigid_work_of_separation_J_per_m2": 0.666, "spacing_between_outer_planes_A": 2.101}, "cells": [{"contact_thickness": "5 planes", "contact_strains": [-0.0061, -0.0061], "area_A2": 29.67, "weight": 0.5, "values": {"electron_barrier_eV": -0.434, "hole_barrier_eV": 3.856, "work_function_of_slab_underside_eV": 5.09, "vacuum_level_change_on_adding_sheet_eV": -0.792, "rigid_work_of_separation_J_per_m2": 0.664, "spacing_between_outer_planes_A": 2.108}, "largest_force_eV_per_A": 0.034, "structure_from_learned_potential": {"cell_A": [[3.851, 3.851, 0.0], [-3.851, 3.851, 0.0], [0.0, 0.0, 28.182]], "symbols": ["Bi", "Cl", "Bi", "O", "O", "Cl", "Bi", "Cl", "Bi", "O", "O", "Cl", "Ni", "Ni", "Ni", "Ni", "Ni", "Ni", "Ni", "Ni", "Ni", "Ni", "Ni", "Ni", "Ni", "Ni", "Ni", "Ni", "Ni", "Ni", "Ni", "Ni", "Ni", "Ni", "Ni", "Ni", "Ni"], "positions_A": [[0.383, 5.009, 19.794], [2.305, 6.934, 21.181], [2.308, 6.933, 17.259], [0.382, 6.934, 18.507], [2.309, 5.006, 18.506], [0.385, 5.004, 15.845], [0.383, 8.861, 19.794], [2.305, 10.785, 21.182], [2.309, 10.785, 17.268], [0.384, 10.786, 18.506], [2.308, 8.86, 18.505], [0.382, 8.857, 15.846], [1.561, 4.626, 13.902], [0.767, 2.327, 13.902], [0.005, -0.021, 13.901], [-0.787, 5.384, 13.901], [-1.54, 3.08, 13.799], [-0.78, 1.525, 12.158], [2.311, 3.081, 12.198], [-2.3, 4.637, 12.158], [0.755, 6.172, 12.157], [0.016, 3.84, 12.158], [0.77, 2.311, 10.423], [0.0, 0.0, 10.423], [-0.77, 5.392, 10.423], [-1.541, 3.081, 10.423], [1.541, 4.622, 10.423], [2.311, 3.081, 8.682], [-2.311, 4.622, 8.682], [0.77, 6.162, 8.682], [0.0, 3.852, 8.682], [-0.77, 1.541, 8.682], [0.0, 0.0, 7.0], [-0.77, 5.392, 7.0], [-1.541, 3.081, 7.0], [1.541, 4.622, 7.0], [0.77, 2.311, 7.0]]}, "structure_after_dft": {"cell_A": [[3.851, 3.851, 0.0], [-3.851, 3.851, 0.0], [0.0, 0.0, 28.182]], "symbols": ["Bi", "Cl", "Bi", "O", "O", "Cl", "Bi", "Cl", "Bi", "O", "O", "Cl", "Ni", "Ni", "Ni", "Ni", "Ni", "Ni", "Ni", "Ni", "Ni", "Ni", "Ni", "Ni", "Ni", "Ni", "Ni", "Ni", "Ni", "Ni", "Ni", "Ni", "Ni", "Ni", "Ni", "Ni", "Ni"], "positions_A": [[0.387, 5.001, 19.889], [2.312, 6.928, 21.27], [2.313, 6.928, 17.347], [0.386, 6.931, 18.617], [2.31, 5.0, 18.613], [0.386, 5.002, 15.977], [0.388, 8.854, 19.889], [2.313, 10.779, 21.272], [2.314, 10.78, 17.369], [0.389, 10.775, 18.611], [2.317, 8.855, 18.61], [0.388, 8.855, 15.978], [1.572, 4.623, 13.89], [0.769, 2.342, 13.889], [0.0, -0.032, 13.891], [-0.802, 5.391, 13.888], [-1.541, 3.081, 13.788], [-0.782, 1.53, 12.162], [2.311, 3.081, 12.179], [-2.3, 4.632, 12.161], [0.76, 6.174, 12.162], [0.01, 3.84, 12.162], [0.77, 2.311, 10.409], [0.0, 0.0, 10.409], [-0.77, 5.392, 10.409], [-1.541, 3.081, 10.409], [1.541, 4.622, 10.409], [2.311, 3.081, 8.646], [-2.311, 4.622, 8.646], [0.77, 6.162, 8.646], [0.0, 3.852, 8.646], [-0.77, 1.541, 8.646], [0.0, 0.0, 6.963], [-0.77, 5.392, 6.963], [-1.541, 3.081, 6.963], [1.541, 4.622, 6.963], [0.77, 2.311, 6.963]]}}, {"contact_thickness": "6 planes", "contact_strains": [-0.0061, -0.0061], "area_A2": 29.67, "weight": 0.5, "values": {"electron_barrier_eV": -0.43, "hole_barrier_eV": 3.852, "work_function_of_slab_underside_eV": 5.077, "vacuum_level_change_on_adding_sheet_eV": -0.772, "rigid_work_of_separation_J_per_m2": 0.668, "spacing_between_outer_planes_A": 2.093}, "largest_force_eV_per_A": 0.023, "structure_from_learned_potential": {"cell_A": [[3.851, 3.851, 0.0], [-3.851, 3.851, 0.0], [0.0, 0.0, 29.919]], "symbols": ["Bi", "Cl", "Bi", "O", "O", "Cl", "Bi", "Cl", "Bi", "O", "O", "Cl", "Ni", "Ni", "Ni", "Ni", "Ni", "Ni", "Ni", "Ni", "Ni", "Ni", "Ni", "Ni", "Ni", "Ni", "Ni", "Ni", "Ni", "Ni", "Ni", "Ni", "Ni", "Ni", "Ni", "Ni", "Ni", "Ni", "Ni", "Ni", "Ni", "Ni"], "positions_A": [[-1.926, 5.776, 21.532], [0.005, 7.7, 22.918], [-0.0, 7.702, 18.997], [-1.926, 7.7, 20.244], [0.001, 5.774, 20.243], [-1.924, 5.774, 17.584], [-1.926, 9.627, 21.532], [0.005, 11.552, 22.919], [-0.0, 11.553, 19.006], [-1.924, 11.553, 20.245], [0.0, 9.627, 20.244], [-1.926, 9.627, 17.585], [1.546, 4.602, 15.639], [0.752, 2.304, 15.639], [0.0, -0.001, 15.537], [-0.751, 5.397, 15.64], [-1.546, 3.098, 15.641], [-0.76, 1.556, 13.896], [2.296, 3.091, 13.896], [-2.295, 4.61, 13.897], [0.76, 6.146, 13.896], [0.0, 3.852, 13.937], [0.77, 2.311, 12.161], [0.0, 0.0, 12.161], [-0.77, 5.392, 12.161], [-1.541, 3.081, 12.161], [1.541, 4.622, 12.161], [2.311, 3.081, 10.422], [-2.311, 4.622, 10.422], [0.77, 6.162, 10.422], [0.0, 3.852, 10.422], [-0.77, 1.541, 10.422], [0.0, 0.0, 8.682], [-0.77, 5.392, 8.682], [-1.541, 3.081, 8.682], [1.541, 4.622, 8.682], [0.77, 2.311, 8.682], [-2.311, 4.622, 7.0], [0.77, 6.162, 7.0], [0.0, 3.852, 7.0], [-0.77, 1.541, 7.0], [2.311, 3.081, 7.0]]}, "structure_after_dft": {"cell_A": [[3.851, 3.851, 0.0], [-3.851, 3.851, 0.0], [0.0, 0.0, 29.919]], "symbols": ["Bi", "Cl", "Bi", "O", "O", "Cl", "Bi", "Cl", "Bi", "O", "O", "Cl", "Ni", "Ni", "Ni", "Ni", "Ni", "Ni", "Ni", "Ni", "Ni", "Ni", "Ni", "Ni", "Ni", "Ni", "Ni", "Ni", "Ni", "Ni", "Ni", "Ni", "Ni", "Ni", "Ni", "Ni", "Ni", "Ni", "Ni", "Ni", "Ni", "Ni"], "positions_A": [[-1.922, 5.768, 21.612], [0.004, 7.694, 22.992], [0.004, 7.694, 19.066], [-1.924, 7.698, 20.338], [0.0, 5.766, 20.335], [-1.922, 5.77, 17.703], [-1.922, 9.62, 21.612], [0.004, 11.546, 22.995], [0.004, 11.546, 19.094], [-1.92, 11.542, 20.335], [0.008, 9.622, 20.333], [-1.922, 9.621, 17.704], [1.541, 4.59, 15.63], [0.738, 2.31, 15.629], [-0.0, -0.0, 15.532], [-0.738, 5.393, 15.631], [-1.542, 3.112, 15.63], [-0.76, 1.55, 13.901], [2.302, 3.091, 13.901], [-2.301, 4.611, 13.902], [0.76, 6.153, 13.902], [0.0, 3.851, 13.921], [0.77, 2.311, 12.15], [0.0, 0.0, 12.15], [-0.77, 5.392, 12.15], [-1.541, 3.081, 12.15], [1.541, 4.622, 12.15], [2.311, 3.081, 10.405], [-2.311, 4.622, 10.405], [0.77, 6.162, 10.405], [0.0, 3.852, 10.405], [-0.77, 1.541, 10.405], [0.0, 0.0, 8.645], [-0.77, 5.392, 8.645], [-1.541, 3.081, 8.645], [1.541, 4.622, 8.645], [0.77, 2.311, 8.645], [-2.311, 4.622, 6.961], [0.77, 6.162, 6.961], [0.0, 3.852, 6.961], [-0.77, 1.541, 6.961], [2.311, 3.081, 6.961]]}}], "notes_on_the_results": {"notes": ["in the slab's own method the sheet's conduction edge lies at −0.22 eV from the Fermi level, so with 0.1 eV of smearing electrons enter that band and hold the Fermi level there; the electron barrier uses HSE06's edge with its spin–orbit shift, which lies at −0.21 eV from that one", "a negative electron barrier means that there is none, and its size is overstated, by up to 0.21 eV, since in the slab's own method, which has no spin–orbit coupling, that band begins to fill so much later", "some of the sheet's atoms lie about a bond's length from the contact's, so mixed states may lie in its gap"]}, "run_times": ["starting structure from the learned potential PET-MAD, 2 runs (37 to 42 atoms): 37 to 45 s each on 16 vCPUs (AMD EPYC).", "r²SCAN+rVV10 relaxation in our DFT code, 2 runs (37 to 42 atoms): 2,491 to 2,929 s each on 16 vCPUs (Intel Xeon).", "r²SCAN+rVV10 single point in our DFT code, 2 runs (37 to 42 atoms): 591 to 703 s each on 60 vCPUs (AMD EPYC, Intel Xeon).", "r²SCAN+rVV10 single points on the whole and its two parts in our DFT code, 2 runs (37 to 42 atoms): 943 to 950 s each on 16 vCPUs (Intel Xeon).", "HSE06 run on the free sheet of BiOCl for its spin–orbit shifts, without the coupling, started from r²SCAN, in our DFT code (6 atoms): 737 s on 16 vCPUs (Intel Xeon).", "HSE06 run on the free sheet of BiOCl for its spin–orbit shifts, with the coupling, started from r²SCAN, in our DFT code (6 atoms): 1,462 s on 16 vCPUs (Intel Xeon)."]}